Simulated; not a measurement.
{"formula": "InSbS4", "space_group": "P2/m", "property": "refractive index and optical absorption", "method": {"name": "r²SCAN+rVV10 by independent particles, moved to HSE06's gap, without excitons, local fields, phonons or spin–orbit coupling", "program": "dft", "known_error": "In our tests on 54 crystals with direct gaps over 1.2 eV, it missed the refractive index measured below the gap by 3% on average, while Abbe numbers were about a quarter too high, and absorption near the edge was often only half the measured."}, "notes": ["Local fields would lower the index and the absorption most for light polarised perpendicular to its layers. In our tests on four layered semiconductors, that index less the one within the layers was 0.2 to 0.6 too high, so a large birefringence may be half the real one, and a small one many times too small or of the wrong sign. If p, d or f levels of Sb form a band edge, spin–orbit coupling mixes them, which can brighten a weak or forbidden transition, though not one that parity forbids, and can shrink the spread between polarisations.", "The onsets share the error of HSE06's gap. In our tests on 150 semiconductors to which it gave 1 to 4 eV, HSE06 missed the measured gap by 0.3 eV on average, and was up to about 1 eV too narrow in ionic ones.", "The remaining notes are on the crystal's structure and ground state.", "Without spin–orbit coupling, a narrow gap in r²SCAN+rVV10 of a compound of Sb, Te, Hg or Tl can be too wide as well as too narrow."], "structure": {"cell": {"a": 6.381, "b": 3.666, "c": 5.909, "beta": 89.8}, "sites": [["In", "1a", 0, 0, 0], ["Sb", "1e", 0.5, 0.5, 0], ["S", "2m", 0.3423, 0, 0.251], ["S", "2n", 0.1817, 0.5, 0.7544]], "relaxed_in": "r²SCAN+rVV10", "starting_structure": "a calculated one from the Alexandria database"}, "values": {"refractive_index_at_long_wavelengths": 2.78, "electronic_permittivity": 7.73, "refractive_index_at_589_nm": 3.07, "refractive_index_at_589_nm_by_polarisation": {"at 15° from c": 2.96, "along b": 3.11, "at 15° from a": 3.19}, "birefringence_at_long_wavelengths": 0.055, "birefringence_at_589_nm": 0.229, "abbe_number": null, "onset_of_direct_absorption_at_1_per_μm_eV": 1.6, "onset_above_band_gap_eV": 0.48, "onset_of_direct_absorption_at_10_per_μm_eV": 2.24, "direct_absorption_at_589_nm_per_μm": 9.0, "efficiency_of_an_ideal_solar_cell_0.5_μm_thick_by_direct_absorption_percent": 19.1}, "ground_state": {"method": "r²SCAN+rVV10", "program": "dft", "energy_above_hull_meV_per_atom": 66, "magnetic_order": "none"}, "notes_on_the_results": {"notes": ["Every transition is moved up by 0.54 eV, which makes the least direct gap 1.49 eV, as in HSE06. The band gap in HSE06 is 1.12 eV, and without phonons nothing is absorbed between the two.", "The transition across r²SCAN+rVV10's least direct gap, at Γ, is forbidden or nearly so: its Kane energy 2|p|²/m is under 0.01 eV. The first transition at that point whose mean Kane energy is 1 eV or more lies 0.11 eV higher.", "Some polarisation reaches 1 per μm at 1.57 eV, and at 1.77 eV all of them do, a spread of 0.20 eV. The first polarisation lies along b and the last at 17° from a, 90° apart.", "Up to 8 eV, the mean ε₂, smoothed, has peaks of 3.7 at 2.5 eV and 15 at 6.3 eV.", "Light of 589 nm lies above the direct gap, so the index there is the real part of a complex one, which we haven't tested and which can change fast with the wavelength. The mean index doesn't rise from 656 nm to 486, where it is 3.15 and 2.90, so it has no Abbe number.", "Sunlight (AM1.5G) offers 43.7 mA/cm² above the band gap of 1.12 eV, of which a film 500 nm thick on a mirror, with no reflection at its front, absorbs 25.5 by direct transitions. With only the radiative loss of a perfect absorber with that gap, a film's efficiency would be 19.1%. With so indirect a gap a real film also absorbs with a phonon's help, as silicon does, and could be far more efficient."]}, "run_times": {"this_property": ["HSE06 single point with band energies (6 atoms, 108 k-points, bands at 11 k-points): 13 s on 16 vCPUs (AMD EPYC).", "r²SCAN+rVV10 single point with independent-particle optics, 2 runs (6 atoms, 216 k-points): 27 s (1 k-point for the optics, 10 empty bands) and 6.6 min (27 empty bands) on 4 vCPUs.", "Together these used 32 vCPU-minutes."]}}